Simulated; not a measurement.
{"formula": "MgFeF4", "space_group": "C2/c", "property": "pair of antisites", "of": {"defect": "Fe and Mg on each other's sites", "charge": 0}, "method": {"name": "r²SCAN+U (U = 2.5 eV on Fe) supercell, relaxed in a fixed cell", "program": "dft", "known_error": "It wasn't checked against measurement; in our tests larger cells changed it by up to 0.52 eV, and may change it by more where the two atoms aren't neighbours or leave their sites."}, "notes": ["Two nearby atoms of unlike elements, from among Fe and Mg, were exchanged in an antiferromagnetic supercell of 96 atoms that repeats every 10.1 Å, and all atoms were relaxed in the fixed cell.", "Only the neutral defect was calculated, though in a crystal with a gap a charged one may cost less.", "The remaining notes are on the crystal's structure and ground state.", "In our tests on five chlorides and bromides, the gap in r²SCAN with a U was up to 1.5 eV too narrow. We have tested no fluoride, whose gap may be several eV too narrow.", "r²SCAN+U can choose the wrong magnetic order, or give one to a crystal that really has none."], "caution": "Some of these results are doubtful; see the notes after them.", "values": {"energy_to_exchange_two_nearby_atoms_eV": 0.08}, "structure": {"cell": {"a": 6.861, "b": 10.843, "c": 4.915, "beta": 132.74}, "sites": [["Mg", "4e", 0, 0.0867, 0.25], ["Fe", "4e", 0, 0.654, 0.25], ["F", "8f", 0.1842, 0.2032, 0.1834], ["F", "8f", 0.2337, 0.0432, 0.7853]], "relaxed_in": "r²SCAN+U (U = 2.5 eV on Fe)", "starting_structure": "a calculated one from the Alexandria database"}, "ground_state": {"method": "r²SCAN+U", "program": "dft", "energy_above_hull_meV_per_atom": 53, "magnetic_order": "antiferromagnetic", "kind_of_order_is_decided_in_this_method": false}, "notes_on_the_results": {"notes": ["The cheapest pair is Fe–Mg (3.63 Å), whose exchange takes 0.08 eV.", "The mean distance to the atoms that were nearest to each site goes from 2.11 to 2.03 Å with Mg on Fe's site (6 F) and from 2.00 to 2.09 Å with Fe on Mg's site (6 F, which end at 2.02 to 2.22 Å).", "The exchanged atoms' moments: Fe +3.5 μB, against +3.5 on its own site. Each is counted in a sphere whose size follows the atom's shortest bond, so part of a change can come from that. The crystal's gap in r²SCAN+U is 3.28 eV, and the swap leaves no level deep in it, and no free electrons or holes.", "With a U, electrons can settle in several states. Those beside the swap weren't fully searched, and no start moved an electron between atoms, so a lower state may have been missed.", "A learned potential (PET-OMat) gave DFT its first guesses, and found no other low minimum by pushing the atoms around this pair, leaving aside any in which it goes back. Also relaxed: Fe–Mg (3.73 Å), at the same energy; Fe–Mg (3.68 Å), 0.02 eV higher; Fe–Mg (3.51 Å), 0.03 eV higher.", "The remaining notes are on the crystal's structure and ground state.", "The magnetic order is undecided, since the lowest states are too close to rank with confidence."]}, "run_times": {"this_property": ["The learned potential PET-OMat, relaxations of a supercell with an antisite pair (96 atoms, 4 defect positions): 41 s on 16 vCPUs (AMD EPYC).", "r²SCAN+U relaxation in a fixed cell, 8 runs (96 atoms, 6 k-points, spin-polarised): from 53 s (3 steps) to 2.7 min (4 steps) on 16 vCPUs, summing to 15 min.", "r²SCAN+U single point, 9 runs (spin-polarised): from 39 s (24 atoms, 64 k-points) to 3.1 min (96 atoms, 16 k-points) on 16 vCPUs, summing to 16 min.", "r²SCAN+U single point (24 atoms, 24 k-points, spin-polarised): 36 s on 4 vCPUs (Intel Xeon).", "Together these used 8.4 vCPU-hours.", "Its runs, timed or not, include those on the perfect crystal."]}}